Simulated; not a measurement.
{"formula": "In0.104Ga0.896Se", "space_group": "R3m", "property": "random alloy", "of": {"alloy": "In1-xGaxSe", "x": 0.896}, "method": {"name": "r²SCAN+rVV10 on a special quasirandom cell of 96 atoms, at 0 K and without the entropy of mixing; the gap is HSE06's without spin–orbit coupling, self-consistent on one k-point, plus what a dense mesh adds in the end members, and with degenerate band edges averaged", "program": "The DFT code, and icet 4.0 for the arrangement", "known_error": "In our tests on 150 semiconductors to which it gave 1 to 4 eV, HSE06 missed the measured gap by 0.3 eV on average, and was up to about 1 eV too narrow in ionic ones; in 15 alloys, mostly of tetrahedral semiconductors, its bowing was 0.2 eV off on average."}, "notes": ["The gap with spin–orbit coupling is HSE06's, less the 0.02 eV that the coupling takes from the end members' gaps in r²SCAN+rVV10, in proportion.", "The distances are means over each shared site's 4 nearest atoms.", "In is spread evenly over 2 kinds of site, though real atoms may prefer one.", "The formation energy is relative to α-Ga, fcc In and trigonal Se.", "Our list of phases has no other structure of this formula, so none was compared.", "Coordinates of k are in the reciprocal axes of the conventional cell."], "values": {"band_gap_eV": 1.75, "band_gap_with_spin_orbit_eV": 1.73, "gap_type": "direct", "valence_top_at": "zone-boundary point k = (0, 0, 1.5)", "conduction_bottom_at": "zone-boundary point k = (0, 0, 1.5)", "gaps_to_the_conduction_edge_at_other_points_eV": {"zone-boundary point k = (0.5, 0, 0.5)": 1.89, "zone-boundary point k = (0, 0.5, 1)": 1.94}, "bowing_at_this_x_eV": 0.3, "end_members_gaps_in_this_structure_eV": {"InSe": 1.15, "GaSe": 1.85}, "mixing_energy_meV_per_atom": 5.0, "interaction_parameter_eV_per_shared_site": 0.108, "formation_energy_eV_per_atom": -0.669, "density_g_per_cm3": 5.09, "volume_Å3_per_atom": 25.03, "volume_above_vegards_law_percent": 0.1, "mean_nearest_neighbour_distances_Å": {"In–Ga": 2.59, "In–Se": 2.63, "Ga–Ga": 2.44, "Ga–Se": 2.46}}, "structure": {"cell": {"a": 3.782, "c": 24.255}, "sites": [[{"In": 0.104, "Ga": 0.896}, "3a", 0, 0, 0], [{"In": 0.104, "Ga": 0.896}, "3a", 0, 0, 0.1018], ["Se", "3a", 0, 0, 0.2854], ["Se", "3a", 0, 0, 0.4835]], "relaxed_in": "r²SCAN+rVV10", "starting_structure": "one between the relaxed InSe and GaSe, both begun in the structure of InSe, which is a calculated one from the Materials Project"}, "ground_state": {"method": "r²SCAN+rVV10", "program": "dft", "energy_above_hull_meV_per_atom": 5}, "notes_on_the_results": {"notes": ["The structure is the supercell's average, in InSe's symmetry, and the atoms lie up to 0.22 Å from its sites. A learned potential took the relaxation's first steps, and DFT finished it."]}, "run_times": {"this_property": ["r²SCAN+rVV10 single point, 5 runs (4 atoms): from 8 s (192 k-points) to 13 s (100 k-points, spin-polarised) on 4 vCPUs (AMD EPYC), summing to 52 s.", "r²SCAN+rVV10 relaxation, 6 runs (4 atoms): from 12 s (64 k-points, 4 steps) to 43 s (392 k-points, 5 steps) on 4 vCPUs (AMD EPYC), summing to 2.4 min.", "r²SCAN+rVV10 relaxation (96 atoms, 2×2×2 k-mesh, 7 steps): 38 min on 16 vCPUs (Intel Xeon).", "r²SCAN+rVV10 single point with band energies, 7 runs (4 atoms): from 4 s (100 k-points, bands at 12 k-points) to 13 s (242 k-points, bands at 150 k-points) on 4 vCPUs (AMD EPYC), summing to 48 s.", "r²SCAN+rVV10 single point with band energies (96 atoms, 1 k-point, bands at 5 k-points): 11 min on 16 vCPUs (AMD EPYC).", "The learned potential PET-MAD, first guess at the structure, which DFT may not use (4 atoms): 14 s on 4 vCPUs (Intel Xeon).", "The learned potential PET-MAD, relaxations of the shaken end members, with the choice of their supercell (96 atoms): 62 s on 4 vCPUs (Intel Xeon).", "HSE06 single point with band energies, 4 runs (4 atoms, bands at 3 k-points): from 18 s (24 k-points) to 71 s (196 k-points) on 16 vCPUs (AMD EPYC), summing to 2.9 min.", "icet and the learned potential PET-MAD, search for a special quasirandom structure, and its relaxation to start DFT from (96 atoms): 40 s on 4 vCPUs (Intel Xeon).", "r²SCAN+rVV10+SOC single point with band energies, 2 runs (4 atoms, 24 k-points, bands at 3 k-points): 14 to 17 s each on 4 vCPUs (AMD EPYC).", "HSE06 single point with unfolded bands (96 atoms, 1 k-point, bands at 3 k-points): 26 min on 32 vCPUs (AMD EPYC).", "Together these used 28 vCPU-hours.", "Its runs, timed or not, include those on its pure end members."]}}